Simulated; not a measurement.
{"material": "monolayer GaS on Sc(0001)", "family": "contacts to monolayer semiconductors", "design": {"channel": "GaS", "contact": "Sc", "face": null}, "system": "monolayer GaS on Sc(0001)", "channel": "GaS", "contact": "Sc", "contact_structure": "hcp", "contact_face": "(0001)", "method": "One unstrained sheet on a slab of the contact, relaxed in r²SCAN+rVV10 by our DFT code, with 0.1 eV of Gaussian smearing, from a structure that the learned potential PET-MAD had chosen and relaxed. The free sheet's HSE06 band edges, with spin–orbit shifts from r²SCAN in VASP, are placed by the electrostatic potential at the sheet's innermost atoms. The values are the cells' weighted mean.", "check_against_measurements": {"summary": "Against published spectra of 18 monolayers on clean conductors (such as those of Bruix et al.), hole barriers were 0.20 eV off (root mean square, and 0.64 at worst), and the change from one channel to another 0.13 eV off, while three monolayer transistors' electron barriers (Xing et al. and Liu et al.) were 0.16 to 0.63 eV under the calculated ones. The change from one contact to another is much less sure: in those spectra it was 0.23 eV off, no better than predicting no change (0.20), and in devices, mostly of thicker flakes that were calculated as one sheet, it was 0.34 eV off against 0.42, a gain that rests on one laboratory's series, with only 5 of 14 large calculated changes measured at half their size or more. One more measured contact gave no result, as its relaxation didn't settle. A later comparison, with one spectrum each of MoSSe, WSSe, PtTe₂, phosphorene, arsenene and PbI₂ (such as that of Sakano et al.), was worse: their hole barriers were 0.38 eV off (0.73 for phosphorene), and a change of channel 0.41 eV, against 0.73 for predicting none. Beyond those, only the dichalcogenides of Mo and W, PtSe₂, InSe and GaSe were compared. The other properties, the metallic compounds and most of the other contacts weren't.", "properties": {"electron barrier": {"bar": "missed, with an error of 0.23 eV in a change of contact in spectra, against 0.20 for predicting no change, though it met the bar in devices and, over all the spectra, for a change of channel", "least_change_taken_as_resolved": "0.45 eV"}, "hole barrier": {"bar": "missed, with an error of 0.23 eV in a change of contact in spectra, against 0.20 for predicting no change, though it met the bar in devices and, over all the spectra, for a change of channel", "least_change_taken_as_resolved": "0.45 eV"}}, "failed": {"a barrier's change between two contacts, against spectra": "an error in a change of 0.23 eV, against a bar of 0.40 and 0.20 for predicting no change, though it beat that against devices"}}, "limits": "This is an ideal, clean and static contact to an undoped sheet, unlike a metal that is evaporated straight onto one. The free sheet's edges are moved rigidly, which leaves out the contact's screening of the gap and the mixing of their states. Barriers read from transistors can be far lower. Only pure Fe, Co and Ni have spin, and no charge density wave is looked for, though a contact's free top layer can relax into one. The sheet can shift one thin slab's work function by up to about 0.3 eV.", "caution": "Some of these results are doubtful; see the notes after them.", "definitions": "The electron barrier is the sheet's conduction edge less the Fermi level, and the hole barrier the Fermi level less its valence edge. The spacing is between the two facing planes of atoms. The work of separation parts the two without letting either relax.", "free_sheet": {"structure": "GaSe type", "lattice_A": [3.576, 3.576], "ionisation_energy_eV": 6.808, "electron_affinity_eV": 3.534}, "values": {"electron_barrier_eV": 1.464, "hole_barrier_eV": 1.81, "work_function_of_slab_underside_eV": 3.748, "vacuum_level_change_on_adding_sheet_eV": 1.275, "rigid_work_of_separation_J_per_m2": 5.283, "spacing_between_outer_planes_A": 1.829}, "cells": [{"contact_thickness": "4 planes", "contact_strains": [-0.0114, -0.0114], "area_A2": 177.19, "weight": 0.5, "values": {"electron_barrier_eV": 1.65, "hole_barrier_eV": 1.624, "work_function_of_slab_underside_eV": 3.734, "vacuum_level_change_on_adding_sheet_eV": 1.463, "rigid_work_of_separation_J_per_m2": 6.085, "spacing_between_outer_planes_A": 1.618}, "largest_force_eV_per_A": 0.014, "structure_from_learned_potential": {"cell_A": [[14.304, 0.0, 0.0], [-7.152, 12.387, 0.0], [0.0, 0.0, 29.523]], "symbols": ["Ga", "Ga", "S", "S", "Ga", "Ga", "S", "S", "Ga", "Ga", "S", "S", "Ga", "Ga", "S", "S", "Ga", "Ga", "S", "S", "Ga", "Ga", "S", "S", "Ga", "Ga", "S", "S", "Ga", "Ga", "S", "S", "Ga", "Ga", "S", "S", "Ga", "Ga", "S", "S", "Ga", "Ga", "S", "S", "Ga", "Ga", "S", "S", "Ga", "Ga", "S", "S", "Ga", "Ga", "S", "S", "Ga", "Ga", "S", "S", "Ga", "Ga", "S", "S", "Sc", "Sc", "Sc", "Sc", "Sc", "Sc", "Sc", "Sc", "Sc", "Sc", "Sc", "Sc", "Sc", "Sc", "Sc", "Sc", "Sc", "Sc", "Sc", "Sc", "Sc", "Sc", "Sc", "Sc", "Sc", "Sc", "Sc", "Sc", "Sc", "Sc", "Sc", "Sc", "Sc", "Sc", "Sc", "Sc", "Sc", "Sc", "Sc", "Sc", "Sc", "Sc", "Sc", "Sc", "Sc", "Sc", "Sc", "Sc", "Sc", "Sc", "Sc", "Sc", "Sc", "Sc", "Sc", "Sc", "Sc", "Sc", "Sc", "Sc", "Sc", "Sc", "Sc", "Sc", "Sc", "Sc", "Sc", "Sc", "Sc", "Sc", "Sc", "Sc", "Sc", "Sc", "Sc", "Sc"], "positions_A": [[4.154, 10.308, 20.502], [4.312, 10.488, 18.056], [4.118, 12.366, 21.537], [4.728, 12.434, 16.802], [2.244, 13.502, 20.701], [1.576, 14.295, 18.43], [2.342, 15.482, 21.916], [3.029, 15.262, 16.614], [0.306, 16.512, 21.252], [-0.004, 16.172, 18.759], [0.579, 18.62, 22.311], [1.076, 19.449, 16.318], [-1.368, 19.31, 21.213], [-1.316, 18.285, 19.013], [-1.258, 21.64, 21.561], [-1.212, 21.665, 16.88], [7.673, 10.281, 20.479], [7.784, 10.409, 18.005], [7.6, 12.258, 21.698], [8.057, 12.575, 17.133], [5.943, 13.43, 20.555], [6.244, 13.671, 18.136], [5.776, 15.452, 21.643], [6.349, 15.799, 17.337], [3.988, 16.448, 20.503], [3.049, 17.023, 18.25], [4.087, 18.615, 21.448], [4.457, 18.722, 16.653], [2.033, 19.456, 20.615], [1.112, 18.569, 18.472], [2.311, 21.636, 21.486], [2.572, 22.027, 16.891], [11.228, 10.482, 20.618], [11.285, 10.834, 18.166], [11.26, 12.158, 22.201], [11.331, 12.833, 16.893], [9.58, 13.371, 21.094], [9.931, 14.209, 18.807], [9.286, 15.33, 22.37], [9.312, 15.945, 15.968], [7.776, 16.392, 20.87], [8.468, 16.189, 18.518], [7.628, 18.61, 21.693], [7.901, 19.36, 16.578], [5.941, 19.52, 20.417], [6.093, 19.74, 17.976], [5.942, 21.679, 21.328], [5.97, 22.062, 17.224], [14.932, 10.475, 20.53], [15.001, 10.84, 18.078], [14.93, 12.295, 21.934], [14.864, 12.814, 16.815], [12.993, 13.381, 21.195], [12.621, 14.19, 18.88], [13.0, 15.332, 22.523], [13.864, 15.934, 15.97], [11.173, 16.396, 21.465], [11.419, 16.367, 18.997], [11.054, 18.587, 22.37], [11.037, 18.734, 16.498], [9.61, 19.412, 20.655], [9.708, 18.352, 18.399], [9.512, 21.648, 21.464], [9.608, 22.384, 16.718], [-4.084, 10.991, 14.763], [-3.934, 7.773, 14.95], [-1.118, 9.792, 14.65], [1.533, 11.669, 14.728], [-0.903, 6.533, 14.711], [1.864, 8.527, 14.751], [4.53, 10.508, 14.886], [-0.203, 3.25, 14.87], [2.087, 5.62, 14.686], [4.97, 7.367, 14.64], [7.557, 9.119, 14.818], [-0.075, -0.021, 14.776], [2.718, 1.53, 14.828], [4.573, 4.124, 15.058], [7.683, 5.552, 14.611], [5.796, 0.888, 14.944], [8.492, 2.416, 14.749], [10.939, 4.541, 14.794], [11.355, 1.369, 14.726], [-2.258, 11.301, 12.184], [-1.882, 8.041, 12.184], [0.753, 9.997, 12.184], [3.388, 11.953, 12.184], [1.129, 6.737, 12.184], [3.764, 8.693, 12.184], [6.399, 10.649, 12.184], [1.506, 3.477, 12.184], [4.14, 5.433, 12.184], [6.775, 7.389, 12.184], [-4.893, 9.345, 12.184], [1.882, 0.217, 12.184], [4.517, 2.173, 12.184], [7.152, 4.129, 12.184], [9.787, 6.085, 12.184], [7.528, 0.869, 12.184], [10.163, 2.825, 12.184], [-1.506, 4.781, 12.184], [13.174, 1.521, 12.184], [-4.14, 11.083, 9.554], [-3.764, 7.824, 9.554], [-1.129, 9.78, 9.554], [1.506, 11.735, 9.554], [-0.753, 6.52, 9.554], [1.882, 8.476, 9.554], [4.517, 10.432, 9.554], [-0.376, 3.26, 9.554], [2.258, 5.216, 9.554], [4.893, 7.172, 9.554], [7.528, 9.128, 9.554], [0.0, 0.0, 9.554], [2.635, 1.956, 9.554], [5.27, 3.912, 9.554], [7.905, 5.868, 9.554], [5.646, 0.652, 9.554], [8.281, 2.608, 9.554], [10.916, 4.564, 9.554], [11.292, 1.304, 9.554], [-2.258, 11.301, 7.0], [-1.882, 8.041, 7.0], [0.753, 9.997, 7.0], [3.388, 11.953, 7.0], [1.129, 6.737, 7.0], [3.764, 8.693, 7.0], [6.399, 10.649, 7.0], [1.506, 3.477, 7.0], [4.14, 5.433, 7.0], [6.775, 7.389, 7.0], [-4.893, 9.345, 7.0], [1.882, 0.217, 7.0], [4.517, 2.173, 7.0], [7.152, 4.129, 7.0], [9.787, 6.085, 7.0], [7.528, 0.869, 7.0], [10.163, 2.825, 7.0], [-1.506, 4.781, 7.0], [13.174, 1.521, 7.0]]}, "structure_after_dft": {"cell_A": [[14.304, 0.0, 0.0], [-7.152, 12.387, 0.0], [0.0, 0.0, 29.523]], "symbols": ["Ga", "Ga", "S", "S", "Ga", "Ga", "S", "S", "Ga", "Ga", "S", "S", "Ga", "Ga", "S", "S", "Ga", "Ga", "S", "S", "Ga", "Ga", "S", "S", "Ga", "Ga", "S", "S", "Ga", "Ga", "S", "S", "Ga", "Ga", "S", "S", "Ga", "Ga", "S", "S", "Ga", "Ga", "S", "S", "Ga", "Ga", "S", "S", "Ga", "Ga", "S", "S", "Ga", "Ga", "S", "S", "Ga", "Ga", "S", "S", "Ga", "Ga", "S", "S", "Sc", "Sc", "Sc", "Sc", "Sc", "Sc", "Sc", "Sc", "Sc", "Sc", "Sc", "Sc", "Sc", "Sc", "Sc", "Sc", "Sc", "Sc", "Sc", "Sc", "Sc", "Sc", "Sc", "Sc", "Sc", "Sc", "Sc", "Sc", "Sc", "Sc", "Sc", "Sc", "Sc", "Sc", "Sc", "Sc", "Sc", "Sc", "Sc", "Sc", "Sc", "Sc", "Sc", "Sc", "Sc", "Sc", "Sc", "Sc", "Sc", "Sc", "Sc", "Sc", "Sc", "Sc", "Sc", "Sc", "Sc", "Sc", "Sc", "Sc", "Sc", "Sc", "Sc", "Sc", "Sc", "Sc", "Sc", "Sc", "Sc", "Sc", "Sc", "Sc", "Sc", "Sc", "Sc", "Sc"], "positions_A": [[4.362, 10.062, 20.351], [4.383, 10.287, 17.893], [4.382, 12.148, 21.32], [5.073, 12.265, 16.625], [2.367, 13.252, 20.849], [1.243, 13.614, 18.638], [2.7, 15.173, 22.108], [3.258, 15.237, 16.346], [0.659, 16.145, 21.451], [0.185, 15.936, 19.019], [0.746, 18.385, 22.162], [1.526, 19.508, 16.467], [-1.193, 19.17, 21.063], [-1.095, 18.188, 18.824], [-1.034, 21.472, 21.461], [-1.491, 21.271, 16.584], [7.985, 10.037, 20.422], [8.136, 9.804, 17.927], [7.897, 12.048, 21.602], [8.488, 12.227, 16.789], [6.275, 13.126, 20.383], [6.679, 13.306, 17.971], [6.164, 15.224, 21.265], [6.402, 15.498, 17.332], [4.169, 16.096, 20.453], [2.748, 16.06, 18.466], [4.338, 18.268, 21.36], [4.773, 18.762, 16.56], [2.328, 19.211, 20.579], [1.464, 18.288, 18.467], [2.536, 21.335, 21.556], [3.307, 22.064, 16.435], [11.452, 10.193, 20.75], [11.5, 10.715, 18.311], [11.348, 11.969, 22.229], [11.73, 12.821, 17.211], [9.818, 13.214, 20.94], [10.235, 14.149, 18.691], [9.497, 15.186, 22.159], [10.398, 16.031, 13.854], [8.176, 16.146, 20.382], [8.745, 15.959, 17.79], [7.869, 18.26, 21.455], [8.13, 19.423, 16.609], [6.141, 19.334, 20.404], [6.306, 19.801, 18.001], [6.127, 21.376, 21.543], [6.318, 22.162, 17.422], [15.118, 10.164, 20.748], [15.231, 11.044, 18.471], [15.157, 12.002, 22.181], [14.958, 13.086, 16.243], [13.217, 13.147, 21.497], [13.044, 13.779, 19.128], [13.319, 15.102, 22.808], [14.538, 16.496, 16.206], [11.558, 16.186, 21.628], [11.886, 16.032, 19.262], [11.334, 18.423, 22.368], [11.698, 18.244, 16.587], [9.879, 19.134, 20.636], [10.262, 17.838, 18.549], [9.814, 21.346, 21.437], [9.556, 22.569, 16.645], [-4.115, 11.304, 14.64], [-3.7, 7.776, 14.837], [-1.253, 9.795, 14.82], [1.615, 11.605, 14.609], [-0.666, 6.522, 14.702], [1.924, 8.484, 14.758], [4.565, 10.44, 14.807], [-0.214, 3.256, 14.921], [2.356, 5.284, 15.498], [4.992, 7.346, 14.689], [7.812, 9.245, 15.305], [-0.054, 0.056, 14.724], [2.747, 1.879, 15.651], [5.358, 3.998, 14.992], [7.948, 5.866, 14.568], [5.714, 0.659, 14.88], [8.456, 2.547, 14.725], [11.079, 4.656, 14.832], [11.389, 1.299, 14.698], [-2.258, 11.301, 12.172], [-1.882, 8.041, 12.172], [0.753, 9.997, 12.172], [3.388, 11.953, 12.172], [1.129, 6.737, 12.172], [3.764, 8.693, 12.172], [6.399, 10.649, 12.172], [1.506, 3.477, 12.172], [4.14, 5.433, 12.172], [6.775, 7.389, 12.172], [-4.893, 9.345, 12.172], [1.882, 0.217, 12.172], [4.517, 2.173, 12.172], [7.152, 4.129, 12.172], [9.787, 6.085, 12.172], [7.528, 0.869, 12.172], [10.163, 2.825, 12.172], [-1.506, 4.781, 12.172], [13.174, 1.521, 12.172], [-4.14, 11.083, 9.558], [-3.764, 7.824, 9.558], [-1.129, 9.78, 9.558], [1.506, 11.735, 9.558], [-0.753, 6.52, 9.558], [1.882, 8.476, 9.558], [4.517, 10.432, 9.558], [-0.376, 3.26, 9.558], [2.258, 5.216, 9.558], [4.893, 7.172, 9.558], [7.528, 9.128, 9.558], [0.0, 0.0, 9.558], [2.635, 1.956, 9.558], [5.27, 3.912, 9.558], [7.905, 5.868, 9.558], [5.646, 0.652, 9.558], [8.281, 2.608, 9.558], [10.916, 4.564, 9.558], [11.292, 1.304, 9.558], [-2.258, 11.301, 7.004], [-1.882, 8.041, 7.004], [0.753, 9.997, 7.004], [3.388, 11.953, 7.004], [1.129, 6.737, 7.004], [3.764, 8.693, 7.004], [6.399, 10.649, 7.004], [1.506, 3.477, 7.004], [4.14, 5.433, 7.004], [6.775, 7.389, 7.004], [-4.893, 9.345, 7.004], [1.882, 0.217, 7.004], [4.517, 2.173, 7.004], [7.152, 4.129, 7.004], [9.787, 6.085, 7.004], [7.528, 0.869, 7.004], [10.163, 2.825, 7.004], [-1.506, 4.781, 7.004], [13.174, 1.521, 7.004]]}}, {"contact_thickness": "5 planes", "contact_strains": [-0.0114, -0.0114], "area_A2": 177.19, "weight": 0.5, "values": {"electron_barrier_eV": 1.278, "hole_barrier_eV": 1.997, "work_function_of_slab_underside_eV": 3.762, "vacuum_level_change_on_adding_sheet_eV": 1.086, "rigid_work_of_separation_J_per_m2": 4.481, "spacing_between_outer_planes_A": 2.04}, "largest_force_eV_per_A": 0.03, "structure_from_learned_potential": {"cell_A": [[14.304, 0.0, 0.0], [-7.152, 12.387, 0.0], [0.0, 0.0, 31.925]], "symbols": ["Ga", "Ga", "S", "S", "Ga", "Ga", "S", "S", "Ga", "Ga", "S", "S", "Ga", "Ga", "S", "S", "Ga", "Ga", "S", "S", "Ga", "Ga", "S", "S", "Ga", "Ga", "S", "S", "Ga", "Ga", "S", "S", "Ga", "Ga", "S", "S", "Ga", "Ga", "S", "S", "Ga", "Ga", "S", "S", "Ga", "Ga", "S", "S", "Ga", "Ga", "S", "S", "Ga", "Ga", "S", "S", "Ga", "Ga", "S", "S", "Ga", "Ga", "S", "S", "Sc", "Sc", "Sc", "Sc", "Sc", "Sc", "Sc", "Sc", "Sc", "Sc", "Sc", "Sc", "Sc", "Sc", "Sc", "Sc", "Sc", "Sc", "Sc", "Sc", "Sc", "Sc", "Sc", "Sc", "Sc", "Sc", "Sc", "Sc", "Sc", "Sc", "Sc", "Sc", "Sc", "Sc", "Sc", "Sc", "Sc", "Sc", "Sc", "Sc", "Sc", "Sc", "Sc", "Sc", "Sc", "Sc", "Sc", "Sc", "Sc", "Sc", "Sc", "Sc", "Sc", "Sc", "Sc", "Sc", "Sc", "Sc", "Sc", "Sc", "Sc", "Sc", "Sc", "Sc", "Sc", "Sc", "Sc", "Sc", "Sc", "Sc", "Sc", "Sc", "Sc", "Sc", "Sc", "Sc", "Sc", "Sc", "Sc", "Sc", "Sc", "Sc", "Sc", "Sc", "Sc", "Sc", "Sc", "Sc", "Sc", "Sc", "Sc", "Sc", "Sc", "Sc", "Sc"], "positions_A": [[4.972, 8.991, 23.874], [4.537, 8.772, 21.541], [4.953, 11.115, 24.841], [5.072, 10.525, 20.019], [3.172, 11.899, 23.578], [3.32, 11.636, 21.108], [3.141, 14.149, 24.194], [3.224, 13.807, 19.987], [1.264, 15.099, 23.188], [1.297, 14.988, 20.722], [1.362, 17.16, 24.202], [1.814, 16.827, 19.312], [-0.508, 18.3, 23.324], [-1.4, 18.862, 21.099], [-0.287, 20.25, 24.659], [-0.107, 19.877, 19.25], [8.378, 8.899, 23.258], [8.421, 8.772, 20.729], [8.555, 10.963, 24.27], [8.44, 10.709, 19.312], [6.629, 12.027, 23.465], [6.912, 12.123, 20.926], [6.718, 14.114, 24.539], [6.187, 13.641, 19.169], [5.071, 15.11, 23.294], [5.129, 15.002, 20.806], [4.967, 17.181, 24.325], [5.229, 17.014, 19.527], [3.204, 18.067, 23.152], [3.392, 17.923, 20.692], [3.16, 20.214, 24.045], [3.301, 20.129, 19.88], [12.261, 8.848, 23.269], [12.442, 8.681, 20.812], [12.054, 10.994, 24.122], [12.296, 10.685, 19.642], [10.267, 12.073, 23.004], [9.413, 13.01, 20.87], [10.272, 14.062, 24.343], [11.032, 13.549, 19.141], [8.458, 15.294, 23.505], [8.887, 15.487, 21.131], [8.491, 17.284, 24.702], [8.527, 16.097, 18.929], [6.828, 18.363, 23.418], [7.837, 18.561, 21.126], [6.608, 20.329, 24.754], [6.893, 20.131, 19.372], [15.644, 8.996, 23.888], [16.309, 8.821, 21.605], [15.611, 11.155, 24.751], [15.933, 10.498, 19.837], [13.98, 11.98, 23.295], [14.076, 11.697, 20.786], [13.885, 14.054, 24.334], [14.405, 13.522, 19.311], [12.089, 15.141, 23.298], [11.325, 15.545, 21.033], [12.156, 17.157, 24.558], [12.766, 16.842, 19.774], [10.329, 18.29, 23.657], [10.271, 18.992, 21.239], [10.312, 20.316, 24.925], [10.312, 19.328, 18.886], [-3.991, 11.219, 17.633], [-3.771, 7.824, 17.293], [-1.132, 9.717, 17.411], [1.467, 11.789, 17.463], [-0.85, 6.386, 17.374], [1.754, 8.523, 17.585], [4.493, 10.419, 17.439], [-0.536, 3.195, 17.453], [2.264, 5.297, 17.265], [5.032, 7.209, 17.37], [7.586, 9.178, 17.352], [0.057, -0.1, 17.308], [2.546, 2.051, 17.291], [5.239, 3.904, 17.373], [7.888, 5.854, 17.417], [5.658, 0.673, 17.347], [8.301, 2.61, 17.373], [10.842, 4.522, 17.382], [11.303, 1.213, 17.442], [-2.258, 11.301, 14.836], [-1.882, 8.041, 14.836], [0.753, 9.997, 14.836], [3.388, 11.953, 14.836], [1.129, 6.737, 14.836], [3.764, 8.693, 14.836], [6.399, 10.649, 14.836], [1.506, 3.477, 14.836], [4.14, 5.433, 14.836], [6.775, 7.389, 14.836], [-4.893, 9.345, 14.836], [1.882, 0.217, 14.836], [4.517, 2.173, 14.836], [7.152, 4.129, 14.836], [9.787, 6.085, 14.836], [7.528, 0.869, 14.836], [10.163, 2.825, 14.836], [-1.506, 4.781, 14.836], [13.174, 1.521, 14.836], [-4.14, 11.083, 12.186], [-3.764, 7.824, 12.186], [-1.129, 9.78, 12.186], [1.506, 11.735, 12.186], [-0.753, 6.52, 12.186], [1.882, 8.476, 12.186], [4.517, 10.432, 12.186], [-0.376, 3.26, 12.186], [2.258, 5.216, 12.186], [4.893, 7.172, 12.186], [7.528, 9.128, 12.186], [0.0, 0.0, 12.186], [2.635, 1.956, 12.186], [5.27, 3.912, 12.186], [7.905, 5.868, 12.186], [5.646, 0.652, 12.186], [8.281, 2.608, 12.186], [10.916, 4.564, 12.186], [11.292, 1.304, 12.186], [-2.258, 11.301, 9.55], [-1.882, 8.041, 9.55], [0.753, 9.997, 9.55], [3.388, 11.953, 9.55], [1.129, 6.737, 9.55], [3.764, 8.693, 9.55], [6.399, 10.649, 9.55], [1.506, 3.477, 9.55], [4.14, 5.433, 9.55], [6.775, 7.389, 9.55], [-4.893, 9.345, 9.55], [1.882, 0.217, 9.55], [4.517, 2.173, 9.55], [7.152, 4.129, 9.55], [9.787, 6.085, 9.55], [7.528, 0.869, 9.55], [10.163, 2.825, 9.55], [-1.506, 4.781, 9.55], [13.174, 1.521, 9.55], [-4.14, 11.083, 7.0], [-3.764, 7.824, 7.0], [-1.129, 9.78, 7.0], [1.506, 11.735, 7.0], [-0.753, 6.52, 7.0], [1.882, 8.476, 7.0], [4.517, 10.432, 7.0], [-0.376, 3.26, 7.0], [2.258, 5.216, 7.0], [4.893, 7.172, 7.0], [7.528, 9.128, 7.0], [0.0, 0.0, 7.0], [2.635, 1.956, 7.0], [5.27, 3.912, 7.0], [7.905, 5.868, 7.0], [5.646, 0.652, 7.0], [8.281, 2.608, 7.0], [10.916, 4.564, 7.0], [11.292, 1.304, 7.0]]}, "structure_after_dft": {"cell_A": [[14.304, 0.0, 0.0], [-7.152, 12.387, 0.0], [0.0, 0.0, 31.925]], "symbols": ["Ga", "Ga", "S", "S", "Ga", "Ga", "S", "S", "Ga", "Ga", "S", "S", "Ga", "Ga", "S", "S", "Ga", "Ga", "S", "S", "Ga", "Ga", "S", "S", "Ga", "Ga", "S", "S", "Ga", "Ga", "S", "S", "Ga", "Ga", "S", "S", "Ga", "Ga", "S", "S", "Ga", "Ga", "S", "S", "Ga", "Ga", "S", "S", "Ga", "Ga", "S", "S", "Ga", "Ga", "S", "S", "Ga", "Ga", "S", "S", "Ga", "Ga", "S", "S", "Sc", "Sc", "Sc", "Sc", "Sc", "Sc", "Sc", "Sc", "Sc", "Sc", "Sc", "Sc", "Sc", "Sc", "Sc", "Sc", "Sc", "Sc", "Sc", "Sc", "Sc", "Sc", "Sc", "Sc", "Sc", "Sc", "Sc", "Sc", "Sc", "Sc", "Sc", "Sc", "Sc", "Sc", "Sc", "Sc", "Sc", "Sc", "Sc", "Sc", "Sc", "Sc", "Sc", "Sc", "Sc", "Sc", "Sc", "Sc", "Sc", "Sc", "Sc", "Sc", "Sc", "Sc", "Sc", "Sc", "Sc", "Sc", "Sc", "Sc", "Sc", "Sc", "Sc", "Sc", "Sc", "Sc", "Sc", "Sc", "Sc", "Sc", "Sc", "Sc", "Sc", "Sc", "Sc", "Sc", "Sc", "Sc", "Sc", "Sc", "Sc", "Sc", "Sc", "Sc", "Sc", "Sc", "Sc", "Sc", "Sc", "Sc", "Sc", "Sc", "Sc", "Sc", "Sc"], "positions_A": [[5.001, 9.138, 23.752], [4.446, 8.647, 21.44], [5.102, 11.391, 24.324], [4.999, 10.348, 19.889], [3.242, 12.127, 23.156], [3.353, 11.734, 20.744], [3.149, 14.371, 23.797], [3.117, 13.9, 19.735], [1.222, 15.383, 22.988], [0.505, 15.582, 20.629], [1.438, 17.35, 24.191], [1.863, 16.954, 19.216], [-0.463, 18.518, 23.503], [-1.3, 18.915, 21.208], [-0.183, 20.572, 24.61], [-0.08, 19.893, 19.236], [8.49, 9.155, 23.176], [8.353, 8.928, 20.691], [8.674, 11.252, 24.083], [8.42, 10.875, 19.334], [6.838, 12.282, 23.017], [7.866, 12.811, 20.834], [6.757, 14.332, 24.222], [6.32, 13.71, 19.198], [5.115, 15.358, 23.013], [4.989, 15.077, 20.558], [4.995, 17.34, 24.219], [5.247, 17.167, 19.389], [3.236, 18.293, 23.104], [3.412, 18.031, 20.661], [3.229, 20.435, 23.977], [3.3, 20.27, 19.917], [12.342, 9.097, 23.271], [12.479, 8.798, 20.823], [12.152, 11.22, 24.186], [12.262, 10.753, 19.631], [10.478, 12.472, 23.097], [10.16, 13.788, 21.042], [10.274, 14.37, 24.585], [10.974, 13.405, 18.915], [8.587, 15.58, 23.492], [8.686, 16.58, 21.216], [8.496, 17.553, 24.794], [8.702, 16.078, 18.912], [6.83, 18.648, 23.558], [7.737, 18.942, 21.32], [6.679, 20.636, 24.806], [6.863, 20.121, 19.37], [15.789, 9.23, 23.918], [16.297, 8.634, 21.643], [15.756, 11.472, 24.499], [15.828, 10.505, 19.873], [13.97, 12.225, 23.212], [14.035, 11.812, 20.757], [13.89, 14.324, 24.212], [14.315, 13.626, 19.274], [12.005, 15.621, 23.64], [11.2, 16.033, 21.419], [12.242, 17.56, 24.934], [12.889, 16.786, 19.922], [10.391, 18.725, 23.998], [10.33, 18.612, 21.471], [10.434, 20.752, 25.192], [10.298, 19.216, 18.969], [-4.011, 11.205, 17.576], [-3.764, 7.816, 17.312], [-1.124, 9.706, 17.428], [1.484, 11.749, 17.503], [-0.858, 6.397, 17.329], [1.79, 8.484, 17.619], [4.518, 10.441, 17.387], [-0.448, 3.246, 17.456], [2.27, 5.325, 17.227], [4.985, 7.224, 17.396], [7.571, 9.205, 17.372], [0.056, -0.071, 17.305], [2.541, 2.056, 17.191], [5.25, 3.886, 17.39], [7.896, 5.893, 17.343], [5.668, 0.689, 17.278], [8.418, 2.596, 17.451], [10.875, 4.531, 17.301], [11.354, 1.22, 17.418], [-2.258, 11.301, 14.824], [-1.882, 8.041, 14.824], [0.753, 9.997, 14.824], [3.388, 11.953, 14.824], [1.129, 6.737, 14.824], [3.764, 8.693, 14.824], [6.399, 10.649, 14.824], [1.506, 3.477, 14.824], [4.14, 5.433, 14.824], [6.775, 7.389, 14.824], [-4.893, 9.345, 14.824], [1.882, 0.217, 14.824], [4.517, 2.173, 14.824], [7.152, 4.129, 14.824], [9.787, 6.085, 14.824], [7.528, 0.869, 14.824], [10.163, 2.825, 14.824], [-1.506, 4.781, 14.824], [13.174, 1.521, 14.824], [-4.14, 11.083, 12.225], [-3.764, 7.824, 12.225], [-1.129, 9.78, 12.225], [1.506, 11.735, 12.225], [-0.753, 6.52, 12.225], [1.882, 8.476, 12.225], [4.517, 10.432, 12.225], [-0.376, 3.26, 12.225], [2.258, 5.216, 12.225], [4.893, 7.172, 12.225], [7.528, 9.128, 12.225], [0.0, 0.0, 12.225], [2.635, 1.956, 12.225], [5.27, 3.912, 12.225], [7.905, 5.868, 12.225], [5.646, 0.652, 12.225], [8.281, 2.608, 12.225], [10.916, 4.564, 12.225], [11.292, 1.304, 12.225], [-2.258, 11.301, 9.586], [-1.882, 8.041, 9.586], [0.753, 9.997, 9.586], [3.388, 11.953, 9.586], [1.129, 6.737, 9.586], [3.764, 8.693, 9.586], [6.399, 10.649, 9.586], [1.506, 3.477, 9.586], [4.14, 5.433, 9.586], [6.775, 7.389, 9.586], [-4.893, 9.345, 9.586], [1.882, 0.217, 9.586], [4.517, 2.173, 9.586], [7.152, 4.129, 9.586], [9.787, 6.085, 9.586], [7.528, 0.869, 9.586], [10.163, 2.825, 9.586], [-1.506, 4.781, 9.586], [13.174, 1.521, 9.586], [-4.14, 11.083, 7.028], [-3.764, 7.824, 7.028], [-1.129, 9.78, 7.028], [1.506, 11.735, 7.028], [-0.753, 6.52, 7.028], [1.882, 8.476, 7.028], [4.517, 10.432, 7.028], [-0.376, 3.26, 7.028], [2.258, 5.216, 7.028], [4.893, 7.172, 7.028], [7.528, 9.128, 7.028], [0.0, 0.0, 7.028], [2.635, 1.956, 7.028], [5.27, 3.912, 7.028], [7.905, 5.868, 7.028], [5.646, 0.652, 7.028], [8.281, 2.608, 7.028], [10.916, 4.564, 7.028], [11.292, 1.304, 7.028]]}}], "notes_on_the_results": {"notes": ["in the first cell, the contact's top atoms have rearranged, by up to 0.78 Å over the learned potential's relaxation and DFT's, while the slab's underside was held flat, so the barriers and the step in the vacuum level include any change that this makes in the contact", "in the first cell, the atoms of the sheet's lowest plane lie from −1.02 to 2.55 Å over the contact's top plane, and the barriers are means over places that differ by up to 1.09 eV", "in the second cell, the atoms of the sheet's lowest plane lie from 1.53 to 2.54 Å over the contact's top plane, and the barriers are means over places that differ by up to 0.88 eV", "a bond in the sheet has changed by over 10%, so the barriers only say where the free sheet's edges would lie"]}, "run_times": ["starting structure from the learned potential PET-MAD, 2 runs (140 to 159 atoms): 168 to 219 s each on 16 vCPUs (AMD EPYC).", "r²SCAN+rVV10 relaxation in our DFT code, 5 runs (140 to 159 atoms): 1,983 to 5,476 s each on 60 vCPUs (Intel Xeon).", "r²SCAN+rVV10 single point in our DFT code, 2 runs (140 to 159 atoms): 633 to 713 s each on 60 vCPUs (AMD EPYC, Intel Xeon).", "r²SCAN+rVV10 single points on the whole and its two parts in our DFT code, 2 runs (140 to 159 atoms): 350 to 498 s each on 60 vCPUs (Intel Xeon)."]}